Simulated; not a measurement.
{"formula": "Ti3NiAl2O", "space_group": "Fd-3m", "property": "orbital make-up of the electronic states", "method": {"name": "r²SCAN, with Löwdin's projections of the states", "program": "our DFT code", "known_error": "In our tests on 61 crystals, our DFT code and VASP agreed within 0.05 eV on a centre and 1 point on a share nine times in ten, but another choice of orbitals often changes a share by 10 to 60% of itself, and typically moves a centre by 0.1 eV, or by 0.3 for an early metal's d and 0.7 for a metal's p."}, "notes": ["Our DFT code projects the states on free atoms' orbitals, made orthogonal by Löwdin's method, and our own script averages over energy, so counts and shares are approximate.", "A shell's centre is the mean energy of the middle 80% of its filled states, over all its element's atoms, and its marks are the means around their 10% and 90% points. Its count includes its share of the bonds, so a formally empty shell has one too.", "What a shell has below the lowest energy that is counted, as in the 2s bands of N, O and F, is left out, so its count can be short.", "Energies are from the Fermi level, and states are counted down to −12 eV. A shell may have gaps between its marks, so its centre is a mean and needn't be a level. Weight in a distant band can pull a mark far out, and the centre too.", "Densities of states are of both spins, and are converged to about 5%, except beside narrow peaks and in dips. Those at the Fermi level are averaged over about 0.1 eV, so beside a steep edge they take in its tail.", "The rest of the states lies in shells that aren't named, such as most elements' outer s, or in no orbital, as between the atoms. Most metals' empty p shells aren't projected on, so their neighbours' counts and shares take in part of that weight."], "values": {"filled_shells": {"Ti 3d": {"electrons_per_atom": 2.9, "centre_eV": -1.83, "lower_mark_eV": -6.2, "upper_mark_eV": -0.3}, "Ni 3d": {"electrons_per_atom": 8.9, "centre_eV": -2.39, "lower_mark_eV": -3.5, "upper_mark_eV": -1.2}, "Al 3p": {"electrons_per_atom": 2.6, "centre_eV": -3.18, "lower_mark_eV": -7.1, "upper_mark_eV": -0.8}, "O 2p": {"electrons_per_atom": 4.9, "centre_eV": -7.44, "lower_mark_eV": -8.1, "upper_mark_eV": -6.3}}, "states_at_the_fermi_level_per_eV_per_atom": 0.52, "mean_states_per_eV_per_atom_in_ranges_from_the_fermi_level": {"−1.5 to 0 eV": 0.69, "−0.3 to 0 eV": 0.54, "0 to 0.3 eV": 0.53, "0 to 1.5 eV": 0.6}, "shares_at_the_fermi_level_percent": {"Ti 3d": 75, "Ni 3d": 13, "Al 3p": 6, "O 2p": 1, "the rest": 5}, "states_at_the_fermi_level_per_eV_per_atom_of_its_element": {"Ti 3d": 0.91, "Ni 3d": 0.47, "Al 3p": 0.11, "O 2p": 0.053}}, "structure": {"origin_choice": 2, "cell": {"a": 11.32}, "sites": [["Ti", "48f", 0.4395, 0.125, 0.125], ["Ni", "16c", 0, 0, 0], ["Al", "32e", 0.2076, 0.2076, 0.2076], ["O", "16d", 0.5, 0.5, 0.5]], "relaxed_in": "r²SCAN", "starting_structure": "a measured one from the Crystallography Open Database"}, "ground_state": {"method": "r²SCAN", "program": "our DFT code", "energy_above_hull_meV_per_atom": 0, "magnetic_order": "none"}, "notes_on_the_results": {"notes": ["Within 1.5 eV of the Fermi level the density of states, per eV and atom and averaged over about 0.1 eV, is highest (1.10) at the lower end of that range. Within 1.5 eV of the Fermi level it is lowest (0.41) at +0.70 eV."]}, "run_times": {"this_property": ["Our DFT code, r²SCAN single point with density of states (28 atoms, 6×6×6 k-mesh, 10×10×10 k-mesh for the density of states): 26 s on 16 vCPUs (AMD EPYC)."]}}